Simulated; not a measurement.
{"formula": "LaTiSe3", "space_group": "Pnma", "property": "a calculation that gave no result", "of": {"calculation": "magnetocrystalline anisotropy", "settings": {"functional": "r2SCAN", "self-consistent": false}}, "method": {"name": "magnetocrystalline anisotropy, for the crystal as relaxed in r²SCAN", "program": "dft"}, "notes": ["The remaining notes are on the crystal's structure and ground state.", "r²SCAN can choose the wrong magnetic order, or give one to a crystal that really has none."], "caution": "The crystal's structure or ground state is in some doubt; see the notes after the results.", "structure": {"cell": {"a": 8.338, "b": 4.108, "c": 13.762}, "sites": [["La", "4c", 0.0841, 0.25, 0.1687], ["Ti", "4c", 0.3406, 0.25, 0.9495], ["Se", "4c", 0.1959, 0.25, 0.7858], ["Se", "4c", 0.3374, 0.25, 0.5097], ["Se", "4c", 0.4812, 0.25, 0.1116]], "relaxed_in": "r²SCAN", "starting_structure": "a calculated one from the Alexandria database"}, "ground_state": {"method": "r²SCAN", "program": "dft", "energy_above_hull_meV_per_atom": 16, "magnetic_order": "antiferromagnetic"}, "notes_on_the_results": {"notes": ["The anisotropy is not settled, since the spins' response to spin–orbit coupling could not be solved in second variation. Self-consistent runs, which don't need that response, weren't made.", "The remaining notes are on the crystal's structure and ground state.", "Without a U, the gap in r²SCAN of a compound with moments on an open d shell can be several times too narrow."]}, "run_times": {"this_calculation": ["r²SCAN single point with force-theorem magnetic anisotropy, stopped by an error (20 atoms, 32 k-points, spin-polarised): 4.2 min on 16 vCPUs (Intel Xeon).", "r²SCAN single point (20 atoms, 32 k-points, spin-polarised): 3.9 min on 4 vCPUs (AMD EPYC).", "pymatgen, Ewald sums of magnetic dipoles: 1 s on 4 vCPUs (AMD EPYC).", "Together these used 82 vCPU-minutes."]}}